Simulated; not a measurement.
{"formula": "HoMn12", "space_group": "I-4m2", "property": "altermagnetism and spin splitting", "method": {"name": "r²SCAN", "program": "our DFT code", "known_error": "Its classing of a given order agreed with a second analysis for all 137 antiferromagnets in our tests, so it is as sure as the calculated order and structure."}, "notes": ["These values belong to the calculated collinear order, which may well not be the real one, and another order would have others.", "The class leaves out the moments of the 4f electrons that are held in the core, and so holds only while those have no order of their own.", "The remaining notes are on the crystal's structure and ground state.", "Ho is calculated as trivalent, with its 4f electrons held in the core, so their moment and levels are left out. Its PAW file is pslibrary's, regenerated with an added f projector that was set by agreement with VASP.", "r²SCAN can give a metal moments that are too large, or that the real one lacks, and can choose the wrong order.", "r²SCAN's large moments on Mn made several metals' volumes over 5% too large in our tests."], "caution": "The crystal's structure or ground state is in some doubt; see the notes after the results.", "structure": {"cell": {"a": 9.043, "c": 5.031}, "sites": [["Ho", "2a", 0, 0, 0], ["Mn", "8h", 0.2463, 0.7463, 0.25], ["Mn", "8i", 0.2235, 0, 0.5275], ["Mn", "8i", 0.3516, 0, 0.036]], "relaxed_in": "r²SCAN", "starting_structure": "a calculated one from the Materials Project"}, "values": {"is_altermagnet_without_4f_moments": false, "largest_spin_moment_within_a_sphere_without_4f_moments_μB": 3.78, "best_other_order_less_best_altermagnet_meV_per_magnetic_atom": -21}, "ground_state": {"method": "r²SCAN", "program": "our DFT code", "energy_above_hull_meV_per_atom": 14, "magnetic_order_without_4f_moments": "antiferromagnetic", "kind_of_order_is_decided_in_this_method": false}, "notes_on_the_results": {"notes": ["In the calculated order, spins are opposed in all of the Mn1–Mn2 pairs at 2.51 Å and in all of the Mn1–Mn1 pairs at 2.52 Å. An element's sites are numbered as they come in the structure. The real crystal's pattern can be another.", "It isn't an altermagnet, since a translation takes one spin's atoms to the other's, which makes the two spins' bands the same at every k-point. Of the orders that were searched, the best altermagnet lies 21 meV per Mn higher. That compares the best order of each sort on the structure and k-points of the search's rougher runs, and so leaves out what each gains by relaxing.", "The remaining notes are on the crystal's structure and ground state.", "The crystal's relaxation began in space group I4/mmm with 13 atoms in the primitive cell, and didn't keep that symmetry.", "The magnetic order is undecided, since the runs disagree on how the lowest states rank.", "Against the structure on which the magnetic orders were first compared, the lowest one's relaxation strains the crystal by up to 1.9% and shifts atoms by up to 0.18 Å."]}}